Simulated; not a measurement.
{"formula": "YRhIn5", "space_group": "P4/mmm", "property": "orbital make-up of the electronic states", "method": {"name": "r²SCAN, with Löwdin's projections of the states", "program": "our DFT code", "known_error": "In our tests on 61 crystals, our DFT code and VASP agreed within 0.05 eV on a centre and 1 point on a share nine times in ten, but another choice of orbitals often changes a share by 10 to 60% of itself, and typically moves a centre by 0.1 eV, or by 0.3 for an early metal's d and 0.7 for a metal's p."}, "notes": ["Our DFT code projects the states on free atoms' orbitals, made orthogonal by Löwdin's method, and our own script averages over energy, so counts and shares are approximate.", "A shell's centre is the mean energy of the middle 80% of its filled states, over all its element's atoms, and its marks are the means around their 10% and 90% points. Its count includes its share of the bonds, so a formally empty shell has one too.", "Energies are from the Fermi level, and states are counted down to −12 eV, or −17 for Y 4d, In 5s and In 5p. A shell may have gaps between its marks, so its centre is a mean and needn't be a level. Weight in a distant band can pull a mark far out, and the centre too.", "Densities of states are of both spins, and are converged to about 5%, except beside narrow peaks and in dips. Those at the Fermi level are averaged over about 0.1 eV, so beside a steep edge they take in its tail.", "The rest of the states lies in shells that aren't named, such as most elements' outer s, or in no orbital, as between the atoms. Most metals' empty p shells aren't projected on, so their neighbours' counts and shares take in part of that weight.", "The d shell of Y is wide enough to take in part of the neighbours' states, so its weight in the filled states and at the Fermi level can be too high.", "These states are calculated without spin–orbit coupling, which would split In 5p."], "values": {"filled_shells": {"Y 4d": {"electrons_per_atom": 2.4, "centre_eV": -2.43, "lower_mark_eV": -6.2, "upper_mark_eV": -0.5}, "Rh 4d": {"electrons_per_atom": 8.5, "centre_eV": -2.58, "lower_mark_eV": -4.2, "upper_mark_eV": -1.3}, "In 5s": {"electrons_per_atom": 1.1, "centre_eV": -5.96, "lower_mark_eV": -8.7, "upper_mark_eV": -2.5}, "In 5p": {"electrons_per_atom": 2.0, "centre_eV": -3.39, "lower_mark_eV": -7.4, "upper_mark_eV": -0.8}}, "states_at_the_fermi_level_per_eV_per_atom": 0.3, "mean_states_per_eV_per_atom_in_ranges_from_the_fermi_level": {"−1.5 to 0 eV": 0.42, "−0.3 to 0 eV": 0.3, "0 to 0.3 eV": 0.28, "0 to 1.5 eV": 0.39}, "shares_at_the_fermi_level_percent": {"In 5p": 50, "Y 4d": 20, "Rh 4d": 16, "In 5s": 11, "the rest": 3}, "states_at_the_fermi_level_per_eV_per_atom_of_its_element": {"Y 4d": 0.41, "Rh 4d": 0.33, "In 5s": 0.044, "In 5p": 0.21}}, "structure": {"cell": {"a": 4.63, "c": 7.446}, "sites": [["Y", "1a", 0, 0, 0], ["Rh", "1b", 0, 0, 0.5], ["In", "1c", 0.5, 0.5, 0], ["In", "4i", 0, 0.5, 0.3017]], "relaxed_in": "r²SCAN", "starting_structure": "a calculated one from the Materials Project"}, "ground_state": {"method": "r²SCAN", "program": "our DFT code", "energy_above_hull_meV_per_atom": 0, "magnetic_order": "none"}, "notes_on_the_results": {"notes": ["Within 1.5 eV of the Fermi level the density of states, per eV and atom and averaged over about 0.1 eV, is highest (0.73) at the lower end of that range. Within 1.5 eV of the Fermi level it is lowest (0.27) at +0.10 eV."]}, "run_times": {"this_property": ["Our DFT code, r²SCAN single point with density of states (7 atoms, 320 k-points, 1,764-point k-mesh for the density of states): 42 s on 4 vCPUs (AMD EPYC)."]}}